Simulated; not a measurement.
{"formula": "Nb2Cu", "space_group": "P4/nmm", "property": "optical response and colour of a metal", "method": {"name": "r²SCAN", "program": "dft", "known_error": "In our tests on 21 metals, its reflectance near 633 nm missed the measured one by 4 percentage points in the median, but by 19 to 28 in copper, TiN and AuAl₂, and in an earlier test by 38 in VN."}, "notes": ["The spectrum is that of independent particles, without local fields or spin–orbit coupling. The free electrons' damping isn't calculated, but taken as 0.1 eV. The transitions between bands are smeared by 0.1 eV, and their lifetimes, which would smooth peaks and dips, are left out.", "A reflectance is a flat surface's at normal incidence, and the colour is that of its mirror reflection in daylight. They and ε are means over polarisations. The film is free-standing and has that mean ε, and the sunlight is AM1.5G. The sphere is far smaller than the wavelength, and a value for a range is a mean over photon energy.", "r²SCAN puts the filled d bands of Cu too high, so any transitions from them begin too low, in a true metal by some tenths of an eV.", "The lowest plasmon is taken as the first energy at which ε₁ rises through zero with an ε₂ under 2, or under 5 if that zero is sharp. The strongest peak of energy loss can lie far higher. Over 8 eV ε₁ often grazes zero, so the plasmon can be many eV wide, and another zero could have counted. Its energy hasn't been tested against measurement."], "structure": {"origin_choice": 2, "cell": {"a": 3.267, "c": 9.041}, "sites": [["Nb", "2c", 0.25, 0.25, 0.0891], ["Nb", "2c", 0.25, 0.25, 0.7269], ["Cu", "2c", 0.25, 0.25, 0.4321]], "relaxed_in": "r²SCAN", "starting_structure": "a calculated one from the Alexandria database"}, "values": {"unscreened_plasma_energy_of_free_electrons_eV": 4.92, "least_unscreened_plasma_energy_over_polarisations_eV": 4.16, "polarisation_of_plasmon_and_onset": "across c", "lowest_plasmon_eV": 12.03, "interband_onset_eV": null, "reflectance_percent": {"450 nm": 60, "550 nm": 59, "633 nm": 61, "650 nm": 62}, "permittivity_at_633_nm": {"ε1": -2.2, "ε2": 28}, "interband_ε2": {"0.5 eV": 52, "0.75 eV": 45, "1 eV": 45, "1.25 eV": 32, "1.5 eV": 39, "2 eV": 28, "3 eV": 20, "5 eV": 14}, "plasmonic_quality_−ε1/ε2_at_633_nm": 0.08, "colour_CIELAB": {"L*": 81, "a*": 3, "b*": -1, "C*": 3}, "sunlight_absorbed_by_an_opaque_piece_percent": 38, "daylight_through_a_10_nm_film_percent": 16, "width_of_hyperbolic_range_eV": 0.0, "absorption_of_a_small_sphere_in_water_um2_per_um3": {"400 to 700 nm": 10, "700 to 1350 nm": 3.7}, "mean_interband_ε2_from_800_to_2500_nm": 41}, "ground_state": {"method": "r²SCAN", "program": "dft", "energy_above_hull_meV_per_atom": 57, "magnetic_order": "none"}, "notes_on_the_results": {"notes": ["The free electrons' plasma energy is 4.92 eV (5.3 across c and 4.2 along c). The plasmon is given for light polarised across c, where the crystal conducts best. That polarisation's ε₁ first rises through zero at 1.24 eV, but with an ε₂ of 30 that is too damped to count as a plasmon. The lowest zero that is sharp, or has little loss, is the plasmon at 12.03 eV.", "Up to 8 eV, the mean ε₂ of the transitions between bands has a local peak of 17 at 4.4 eV. For light polarised across c, the ε₂ of the transitions between bands is already over 1 at 0.3 eV, the lowest energy that is looked at, so no onset is given. A clear window, in which it stays under 1 just above the plasmon, is looked for only where the plasmon lies under 5 eV.", "At 633 nm, by axis, ε is 2.9 + 29i across c and −12 + 28i along c. Depending on the polarisation, it reflects 58% across c and 68% along c, a contrast of 10 points.", "The absorption of a small sphere of it in water has no strong, clear peak between 0.5 and 5 eV, but rises to 37 μm² per μm³ by 5 eV. The sphere's plasmon needs ε₁ near −3.5 and a small ε₂.", "From 3.44 eV to 4.31 eV, ε₁ is negative for one polarisation and positive for another, and that is the widest of several such stretches. But to count as hyperbolic it has to be larger in size than ε₂ in both, and no such range is 0.05 eV wide. Within that stretch it comes nearest at 3.71 eV, where ε is −1.8 + 13i across c and 2.1 + 16i along c.", "The remaining notes are on the crystal's structure and ground state.", "Another structure of this formula, one from Alexandria in space group Fmmm, lies 16 meV per atom below the crystal."]}, "run_times": {"this_property": ["r²SCAN single point with independent-particle optics (6 atoms, 588 k-points, 147-point k-mesh for the optics, 96 bands, k·p interpolation between the k-points): 56 s on 4 vCPUs (Intel Xeon)."]}}